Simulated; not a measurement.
{"formula": "AgBiP2Se6", "space_group": "R-3", "property": "relaxed structure and ground state", "method": {"name": "MS2", "program": "VASP 6.6.1", "in_general": "The crystal is relaxed with density functional theory in VASP, a plane-wave PAW code, using MS2, a meta-GGA functional, with spin. DFT starts from a learned potential's guess (PET-MAD or PET-OMat) where that lies near the starting structure, and from the starting structure too where the guess goes far. A few collinear magnetic orders are tried wherever a moment survives, and the relaxation keeps the starting symmetry unless such an order lowers it. All this is at 0 K, for perfectly ordered crystals, without zero-point energy, spin–orbit coupling, a Hubbard U or long-range dispersion forces. VASP gives the energies, forces and stresses, and our own optimiser moves the atoms and the cell, with the stress corrected for the finite cutoff. In our tests, runs on one structure settled in states up to 0.17 eV per atom apart, and volumes were up to 8% too small.", "caveats": ["Spin–orbit coupling, which is left out, may narrow this gap. In our tests on 266 insulators with bismuth, pooled over methods from PBE and r²SCAN to hybrids and G₀W₀, it took 0.45 eV off the gap in the median, and up to 1.7."]}, "values": {"volume_Å3_per_atom": 27.18, "density_g_per_cm3": 5.21, "formation_energy_eV_per_atom": -0.174, "band_gap_eV": 1.73, "least_direct_gap_eV": 1.91, "magnetic_order": "none"}, "structure": {"cell": {"a": 6.668, "c": 42.345}, "sites": [["Ag", "6c", 0, 0, 0.0945], ["Bi", "6c", 0, 0, 0.412], ["P", "6c", 0, 0, 0.2245], ["P", "6c", 0, 0, 0.2771], ["Se", "18f", 0.0031, 0.3801, 0.6247], ["Se", "18f", 0.0087, 0.6411, 0.8745]], "relaxed_in": "MS2", "starting_structure": "a measured one from the Crystallography Open Database", "before_relaxation": {"space_group": "R-3", "cell": {"a": 6.652, "c": 39.615}, "sites": [["Ag", "6c", 0, 0, 0.0944], ["Bi", "6c", 0, 0, 0.412], ["P", "6c", 0, 0, 0.2221], ["P", "6c", 0, 0, 0.279], ["Se", "18f", 0.0012, 0.3761, 0.6278], ["Se", "18f", 0.0098, 0.6437, 0.8712]]}}, "measured": ["Measured at an unlisted temperature: a = 6.652 Å and c = 39.615 Å (Gave et al., Inorganic Chemistry, 2005; COD 4327327). The relaxed volume is 7.4% larger. In the measured cell, the relaxed fractional coordinates put every atom within 0.14 Å of its measured place."], "notes_on_the_results": {"notes": ["Relaxed AgBiP₂Se₆: space group R-3, 20 atoms in the primitive cell, 27.18 Å³ per atom, 5.21 g/cm³", "Neighbours: Ag has 6 Se (3 at 2.76 and 3 at 3.04 Å) [AgSe₆ octahedron, uneven bonds, angles 72 to 99°]. Bi has 6 Se (3 at 2.95 and 3 at 2.96 Å) [BiSe₆ octahedron, angles 80 to 95°]. P1 has 3 Se at 2.20 Å and 1 P at 2.23 Å. P2 has 3 Se at 2.19 Å and 1 P at 2.23 Å. Se1 has 1 P at 2.19 Å, 1 Bi at 2.96 Å and 1 Ag at 3.04 Å. Se2 has 1 P at 2.20 Å, 1 Ag at 2.76 Å and 1 Bi at 2.95 Å. The shortest Ag–Bi distance is 3.91 Å.", "The strongest bonds, judged by their lengths, form layers, and the shortest contact between those is Se–Se at 4.11 Å.", "DFT ends in this structure both from the starting structure and from a learned potential's guess.", "Formation energy: −0.174 eV per atom, from fcc Ag (space group Fm-3m), rhombohedral Bi (space group R-3m), black P (space group Cmce; measured enthalpies usually start from red P or else from white P, which lies higher) and trigonal Se (space group P3_121).", "Magnetism: no moments survive from a start with parallel spins.", "Band gap (MS2): 1.73 eV, indirect, from a point near k = (0.14, 0.14, 0) to Γ. At their nearest, the two edges' k-points lie 0.27 Å⁻¹ apart. The least direct gap is 1.91 eV, at a point near k = (0, 0, 0.32). Spin–orbit coupling, which is left out, may narrow this gap. In our tests on 266 insulators with bismuth, pooled over methods from PBE and r²SCAN to hybrids and G₀W₀, it took 0.45 eV off the gap in the median, and up to 1.7. Here k is in the reciprocal axes of the conventional cell."]}, "run_times": {"this_calculation": ["VASP, MS2 single point, 2 runs (20 atoms, 16 k-points, spin-polarised, light settings): 5.0 to 5.4 min each on 4 vCPUs (AMD EPYC).", "The learned potential PET-OMat, finite-difference Hessian to precondition DFT's relaxation, 4 runs (20 atoms): 8 to 10 s each on 4 vCPUs, summing to 35 s.", "VASP, MS2 relaxation, 4 runs (20 atoms): from 6.3 min (49 k-points, 3 steps) to 19 min (16 k-points, 10 steps) on 16 vCPUs (AMD EPYC), summing to 52 min.", "VASP, MS2 single point with band energies (20 atoms, 25 k-points, bands at 174 k-points): 39 min on 16 vCPUs (AMD EPYC).", "Together these used 25 vCPU-hours."]}}